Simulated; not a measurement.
{"formula": "La2CuO4", "space_group": "Cmce", "property": "relaxed structure and formation energy", "method": {"name": "r²SCAN", "program": "dft", "known_error": "On oxides and halides in our tests, it missed measured formation enthalpies by 0.07 eV per atom and volumes by 1% on average. Its competing phases and elements may have used one too. Put on one zero, their energies agreed within 0.13 meV per atom in nine of ten, but about one magnetic run in fifty ended in another state."}, "notes": ["A learned potential took the relaxation's first steps, and DFT finished it. No distortion of lower symmetry was looked for, except any that an order of spins or orbitals brings, so the crystal may be unstable against one.", "The hull is built from a list of measured and predicted phases of these elements, in the same method. Most of those were relaxed by a learned potential and then loosely by DFT, which in a few left the potential's cell as it was.", "In our tests the cohesive energies of 22 transition metals missed by 0.4 eV per atom on average, and a compound carries its elements' errors in proportion.", "A label such as O1 counts that element's sites, in the structure's order.", "The formation energy is relative to double hcp La, fcc Cu and O₂ molecules.", "A real form can lie above another if it is made at high pressure or temperature. DFT can also misrank two forms, as r²SCAN puts rutile above anatase, and hcp Co above bcc.", "r²SCAN can choose the wrong magnetic order, or give one to a crystal that really has none."], "caution": "Some of these results are doubtful; see the notes after them.", "values": {"formation_energy_eV_per_atom": -2.85, "energy_above_hull_meV_per_atom": 25, "cohesive_energy_eV_per_atom": 6.15, "band_gap_eV": 0.88, "gap_is_direct": false, "least_direct_gap_eV": 0.98, "density_g_per_cm3": 7.05, "volume_Å3_per_atom": 13.63, "magnetic_order": "antiferromagnetic", "kind_of_order_is_decided_in_this_method": true, "net_moment_μB_per_formula_unit": 0.0, "dimensions_of_bonding": 3, "is_polar": false, "nearest_neighbours_Å": {"Cu–O": 1.91, "La–O": 2.33}, "neighbours": {"La": "9 O (8 at 2.33 to 2.74 and 1 at 3.13 Å)", "Cu": "6 O (4 at 1.91 and 2 at 2.46 Å)", "O1": "2 Cu at 1.91 Å (172° apart) and 4 La (2 at 2.58 and 2 at 2.70 Å)", "O2": "5 La (4 at 2.33 to 2.74 and 1 at 3.13 Å) and 1 Cu at 2.46 Å"}, "shortest_distances_of_other_pairs_Å": {"La–Cu": 3.23, "La–La": 3.65, "Cu–Cu": 3.81}, "lowest_mixture_of_other_formulas": [{"formula": "La4CuO7", "space_group": "C2/m", "share_of_atoms": 0.857, "formation_energy_eV_per_atom": -3.217, "structure_is_from": "Alexandria"}, {"formula": "CuO", "space_group": "C2/c", "share_of_atoms": 0.143, "formation_energy_eV_per_atom": -0.771, "structure_is_from": "the Materials Project"}], "energy_above_that_mixture_meV_per_atom": 18}, "measured": ["Measured at an unlisted temperature: a = 5.352 Å, b = 13.157 Å and c = 5.400 Å (Tuilier et al., Physica C Superconductivity, 1992; COD 1008541). The relaxed volume is 0.4% larger. In the measured cell, the relaxed fractional coordinates put every atom within 0.11 Å of its measured place.", "The measured magnetic order is antiferromagnetic, by neutron diffraction, on a powder (quoted by Tranquada, arXiv:cond-mat/0512115, 2005).", "The measured ordered moment of its Cu atoms is 0.6 μB, at a low temperature, by neutron diffraction, on a single crystal (quoted by Tranquada, arXiv:cond-mat/0512115, 2005).", "The measured Néel temperature is 325 K, by neutron scattering, on an annealed single crystal (quoted by Tranquada, arXiv:cond-mat/0512115, 2005).", "The measured speed of spin waves is 129.1 km/s, by inelastic neutron scattering, on a single crystal (quoted by Mason, arXiv:cond-mat/9812287, 1998).", "The measured Debye temperature is 385 K (quoted by Berggold et al., arXiv:cond-mat/0509414, 2005).", "The measured static permittivity is 23 ± 3, along b, at 4.2 K, by capacitance bridge at 10 kHz, on a single crystal (Reagor et al., Physical Review Letters, 1989). In this crystal's measurements the axes have been renamed where needed, so that they should be the calculated cell's. The papers may name them otherwise.", "A measured gap includes the effects of vibrations and of spin–orbit coupling, which usually narrow it, and an optical one is lower again by the exciton's binding. Where the gap is indirect, a value that isn't said to be direct or indirect may be the lowest direct gap.", "A real order can be non-collinear, or repeat over a longer distance than any of the few arrangements that are calculated.", "An ordered moment that is measured by neutrons includes the orbital part, and in an antiferromagnet is lowered by zero-point fluctuations of the spins, while a calculated one is the spin within a sphere.", "Measured: density 7.03 g/cm³ (single crystal, annealed in N2).", "Measured: volume 13.58 Å³/atom (diffraction)."], "structure": {"cell": {"a": 5.324, "b": 13.143, "c": 5.454}, "sites": [["La", "8f", 0, 0.1389, 0.4888], ["Cu", "4a", 0, 0, 0], ["O", "8e", 0.25, 0.4901, 0.25], ["O", "8f", 0, 0.1856, 0.0517]], "relaxed_in": "r²SCAN", "before_relaxation": {"source": "a measured one from the Crystallography Open Database", "space_group": "Cmce", "cell": {"a": 5.352, "b": 13.157, "c": 5.4}, "sites": [["La", "8f", 0, 0.1385, 0.4932], ["Cu", "4a", 0, 0, 0], ["O", "8e", 0.25, 0.4934, 0.25], ["O", "8f", 0, 0.1831, 0.0327]]}}, "notes_on_the_results": {"notes": ["Through its 9 O, La shares faces with 5 La and 4 Cu, edges with 4 La, and corners with 8 La and 1 Cu. Through its 6 O, Cu shares faces with 8 La, and corners with 2 La and 4 Cu (Cu–O–Cu 172°).", "The crystal lies 25 meV per atom above another structure of this formula, one from the Materials Project in space group I4/mmm. That structure has a formation energy of −2.874 eV per atom and 14.4 Å³ per atom, and is listed with 7 atoms in its primitive cell. On its own mesh of k-points, that structure's gap is 0.3 eV in r²SCAN (a full calculation may find another magnetic order, and a gap that differs by about 1 eV).", "The relaxed crystal is itself among the listed phases, one from the Materials Project, and the Materials Project or the COD lists a sample in its space group.", "The band gap is indirect, from the zone-boundary point k = (0, 0, 0.5) to the zone-boundary point k = (0.5, 0.5, 0.5). The least direct gap lies at a point near k = (0.53, 0, 0.5). Here k is in the reciprocal axes of the conventional cell.", "Without a U, the gap in r²SCAN of a compound with moments on an open d shell can be several times too narrow."]}, "run_times": {"relaxation_and_ground_state": ["r²SCAN single point, 5 runs (14 atoms): from 16 s (75 k-points, spin-polarised) to 24 s (160 k-points, spin-polarised, light settings) on 4 vCPUs (AMD EPYC), summing to 89 s.", "r²SCAN single point, 14 runs (spin-polarised): from 8 s (14 atoms, 192 k-points, light settings) to 33 s (14 atoms, 480 k-points) on 16 vCPUs, summing to 4.5 min.", "r²SCAN relaxation, 7 runs (14 atoms): from 15 s (200 k-points, spin-polarised, 5 steps) to 27 s (200 k-points, spin-polarised, 8 steps) on 16 vCPUs (AMD EPYC), summing to 2.3 min.", "r²SCAN single point with band energies, 2 runs (14 atoms, 200 k-points, spin-polarised): 12 s (bands at 48 k-points) and 26 s (bands at 181 k-points) on 16 vCPUs (AMD EPYC).", "Together these used 2.1 vCPU-hours."]}}